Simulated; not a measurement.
{"formula": "Li(NH3)B3H8", "space_group": "Cc", "property": "Seebeck coefficient against doping and temperature", "of": {"carriers": "electrons"}, "method": {"name": "Boltzmann equation at a constant relaxation time, on r²SCAN's bands with spin–orbit coupling and without rVV10", "program": "The DFT code and BoltzTraP2 26.3.1", "known_error": "In our only tests with gaps over 1 eV in r²SCAN, on three oxides and TiCoSb, whose gaps reach 2.2 eV, it fell short of all 14 measured coefficients, typically by a third."}, "notes": ["BoltzTraP2 interpolated the bands from 199 k-points that symmetry leaves distinct, and misses further points near the edges by about 1 meV.", "Each mass is that of one parabolic band with as many electrons and the same conductivity or Seebeck coefficient.", "The values without an axis are for grains of all orientations side by side. In so low a symmetry the axes are the conductivity's principal ones, which are found anew at each doping and temperature.", "While one sign of carrier conducts, the coefficient depends on how the relaxation time changes with energy, and not on its length. The second set of values has scattering in proportion to the density of states, which in doped crystals missed measurements by more, nearly always falling short, and sometimes had the wrong sign.", "The highest power factor is sought among the dopings of 10¹⁷ to 10²¹ per cm³ that give the coefficient the carriers' own sign, and leave the Fermi level within 0.5 eV of the gap.", "Doping only moves the Fermi level in the static crystal's bands, which is crude at 10²¹ per cm³. Phonon drag and polarons are left out, and whether the crystal can be so doped or so heated isn't calculated.", "The remaining notes are on the crystal's structure and ground state.", "The gap in r²SCAN+rVV10 is typically 20 to 30% too narrow, by our tests."], "structure": {"cell": {"a": 8.288, "b": 8.709, "c": 7.927, "beta": 109.76}, "sites": [["Li", "4a", 0, 0.1104, 0], ["B", "4a", 0.0521, 0.2383, 0.6235], ["B", "4a", 0.1317, 0.0704, 0.7589], ["B", "4a", 0.4072, 0.4011, 0.1602], ["N", "4a", 0.477, 0.1698, 0.5581], ["H", "4a", 0.065, 0.2408, 0.4767], ["H", "4a", 0.067, 0.3591, 0.6999], ["H", "4a", -0.0022, 0.3496, 0.1901], ["H", "4a", 0.1864, 0.0414, 0.2055], ["H", "4a", 0.1858, 0.0771, 0.9204], ["H", "4a", 0.2177, 0.1772, 0.7226], ["H", "4a", 0.332, 0.5063, 0.5473], ["H", "4a", 0.3339, 0.382, 0.2667], ["H", "4a", 0.3604, 0.1234, 0.4909], ["H", "4a", 0.3703, 0.2771, 0.0727], ["H", "4a", 0.5637, 0.1026, 0.528]], "relaxed_in": "r²SCAN+rVV10", "starting_structure": "a measured one from the Crystallography Open Database"}, "values": {"net_doping_per_cm3": [1e+18, 1e+19, 1e+20, 1e+21], "seebeck_coefficient_microvolt_per_K": {"300 K": [-578, -382, -201, -76], "600 K": [-688, -490, -296, -120], "900 K": [-734, -536, -339, -148]}, "seebeck_coefficient_with_scattering_by_density_of_states_microvolt_per_K": {"300 K": [-499, -303, -121, -38], "600 K": [-608, -410, -219, -77], "900 K": [-672, -474, -279, -109]}, "seebeck_coefficient_by_axis_microvolt_per_K": {"best conducting": {"300 K": [-577, -381, -202, -81], "600 K": [-693, -495, -301, -123], "900 K": [-738, -540, -342, -150]}, "second": {"300 K": [-580, -384, -202, -69], "600 K": [-683, -485, -291, -112], "900 K": [-728, -529, -332, -141]}, "third": {"300 K": [-576, -379, -195, -77], "600 K": [-684, -486, -292, -127], "900 K": [-736, -538, -342, -156]}}, "conductivity_over_relaxation_time_1e18_per_ohm_m_s": {"300 K": [0.026, 0.25, 2.4, 18], "600 K": [0.02, 0.2, 1.9, 16], "900 K": [0.016, 0.16, 1.6, 14]}, "conductivity_over_relaxation_time_by_axis_1e18_per_ohm_m_s": {"best conducting": {"300 K": [0.033, 0.33, 3.1, 25], "600 K": [0.026, 0.26, 2.6, 22], "900 K": [0.022, 0.22, 2.2, 19]}, "second": {"300 K": [0.028, 0.28, 2.6, 20], "600 K": [0.021, 0.21, 2.1, 17], "900 K": [0.017, 0.17, 1.7, 14]}, "third": {"300 K": [0.016, 0.16, 1.5, 9.7], "600 K": [0.012, 0.12, 1.2, 9.2], "900 K": [0.0098, 0.098, 0.96, 8.3]}}, "fermi_level_above_the_conduction_band_bottom_eV": {"300 K": [-0.11, -0.05, 0.02, 0.14], "600 K": [-0.28, -0.16, -0.04, 0.12], "900 K": [-0.48, -0.31, -0.12, 0.09]}, "conductivity_mass_in_electron_masses": {"300 K": [1.1, 1.1, 1.2, 1.6], "600 K": [1.4, 1.4, 1.5, 1.8], "900 K": [1.7, 1.7, 1.8, 2.1]}, "seebeck_mass_in_electron_masses": {"300 K": [1.9, 1.9, 2.1, 2.6], "600 K": [2.3, 2.3, 2.3, 2.3], "900 K": [2.1, 2.1, 2.1, 2.0]}, "highest_power_factor_over_relaxation_time_1e10_W_per_m_K2_s": {"300 K": 12, "600 K": 26, "900 K": 32}, "doping_at_that_power_factor_per_cm3": {"300 K": 5e+20, "600 K": 5e+20, "900 K": 7e+20}, "seebeck_coefficient_at_that_power_factor_microvolt_per_K": {"300 K": -114, "600 K": -165, "900 K": -182}, "gap_of_these_bands_eV": 6.62}, "ground_state": {"method": "r²SCAN+rVV10", "program": "dft", "energy_above_hull_meV_per_atom": 78, "magnetic_order": "none"}, "notes_on_the_results": {"notes": ["The bands have a gap of 6.62 eV, against a gap of 6.62 eV without spin–orbit coupling.", "Within 0.3 eV of their bottom, the conduction bands have minima at the zone-boundary point k = (0.5, 0.5, 0) (2 valleys). Here k is in the reciprocal axes of the conventional cell. Valleys with a barrier of under 15 meV between them count as one.", "The remaining notes are on the crystal's structure and ground state.", "Its volume ends 11% smaller than in the measured structure from which it began. The calculation leaves out thermal and zero-point expansion."]}, "run_times": {"this_property": ["r²SCAN single point (32 atoms, 45 k-points): 11 s on 4 vCPUs (AMD EPYC).", "r²SCAN single point (32 atoms, 144 k-points): 9 s on 16 vCPUs (AMD EPYC).", "r²SCAN single point with band energies, 2 runs (32 atoms, 45 k-points): 7 s (bands at 54 k-points) and 13 s (bands at 106 k-points) on 16 vCPUs (AMD EPYC).", "r²SCAN+SOC single point with band energies, 3 runs (32 atoms, 45 k-points): from 11 s (bands at 7 k-points) to 58 s (bands at 177 k-points) on 16 vCPUs, summing to 88 s.", "BoltzTraP2, band interpolation and Boltzmann transport (32 atoms, 13 bands, 199 irreducible k-points): 5 s on 4 vCPUs (AMD EPYC).", "BoltzTraP2, band interpolation and search for valleys (32 atoms, 13 bands, 199 irreducible k-points): 2 s on 4 vCPUs (AMD EPYC).", "Together these used 32 vCPU-minutes."]}}